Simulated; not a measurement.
{"formula": "Nb12RuAl3", "space_group": "Pmmm", "property": "plasma frequency and Fermi velocity", "method": {"name": "r²SCAN", "program": "The DFT code and BoltzTraP2 26.3.1", "known_error": "In our tests on 28 metals, its plasma frequencies missed the measured ones by 13% in the median and were mostly too high, most of all in the magnets Fe and FeSn, at 1.7 and 2.6 times the measured."}, "notes": ["BoltzTraP2 interpolated the bands from 6318 irreducible k-points. The sums over the Fermi surface are at 300 K, without spin–orbit coupling. The plasma frequency is Drude's, unscreened. All electrons are taken to have one mean free path λ, which isn't calculated. Correlations that make electrons heavier are left out."], "structure": {"cell": {"a": 5.174, "b": 5.162, "c": 10.354}, "sites": [["Nb", "2m", 0, 0.2544, 0], ["Nb", "2n", 0, 0.2477, 0.5], ["Nb", "2s", 0.5, 0, 0.1194], ["Nb", "2s", 0.5, 0, 0.3711], ["Nb", "4x", 0.254, 0.5, 0.2468], ["Ru", "1f", 0.5, 0.5, 0], ["Al", "1h", 0.5, 0.5, 0.5], ["Al", "2q", 0, 0, 0.252]], "relaxed_in": "r²SCAN", "starting_structure": "a calculated one from the Alexandria database"}, "values": {"plasma_frequency_eV": 2.91, "rms_fermi_velocity_1e5_m_per_s": 2.49, "resistivity_times_mean_free_path_1e-16_ohm_m2": 15.6, "lowest_plasma_frequency_eV": 2.67, "highest_plasma_frequency_eV": 3.22, "resistivity_times_mean_free_path_along_best_axis_1e-16_ohm_m2": 13.1, "resistivity_times_mean_free_path_along_worst_axis_1e-16_ohm_m2": 18.3}, "ground_state": {"method": "r²SCAN", "program": "dft", "energy_above_hull_meV_per_atom": 13, "magnetic_order": "none"}, "notes_on_the_results": {"notes": ["The plasma frequency is 3.22 eV along b, 2.80 along a and 2.67 along c, with a root mean square of 2.91. On their own k-mesh, these sums have 0.90 states per eV and atom at the Fermi level.", "The resistivity times λ is 13.1 × 10⁻¹⁶ Ω m² along b, 16.3 along a and 18.3 along c, with a harmonic mean of 15.6."]}, "run_times": {"this_property": ["r²SCAN single point with band energies, 19 runs (16 atoms, 180 k-points): from 17 s (bands at 64 k-points) to 71 s (bands at 320 k-points) on 16 vCPUs (Intel Xeon), summing to 15 min.", "BoltzTraP2, band interpolation and Boltzmann transport, 5 runs (16 atoms): from 3 s (10 bands, 64 irreducible k-points) to 29 s (13 bands, 2,347 irreducible k-points) on 4 vCPUs (Intel Xeon), summing to 45 s.", "BoltzTraP2, band interpolation and Boltzmann transport (16 atoms, 13 bands, 6,318 irreducible k-points): 2.3 min on 32 vCPUs (AMD EPYC).", "Together these used 5.3 vCPU-hours."]}}